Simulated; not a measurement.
{"formula": "Ga3AlO6", "space_group": "R-3", "property": "self-trapping of a carrier as a small polaron", "of": {"carrier": "electron"}, "method": {"name": "r²SCAN supercell at one k-point, searched from several distortions in PBEsol, with the carrier's self-interaction avoided by taking its energy from an orbital of the distorted, neutral cell and its forces from a run with a twentieth of it, and corrected for the cell's size", "program": "VASP 6.6.1, with our DFT code for the permittivities, and pydefect 0.10.1 for the correction", "known_error": "In 34 cases in oxides and halides, of which only three were free holes, it agreed with measurement on whether a carrier traps itself."}, "notes": ["A starting distortion around a single atom was calculated for Ga, and for no other element.", "Only a few of the crystal's bonds and sites were distorted, so a trap elsewhere isn't ruled out.", "The remaining notes are on the crystal's structure and ground state.", "The gap in r²SCAN is typically 20 to 30% too narrow, by our tests."], "structure": {"cell": {"a": 4.929, "c": 26.675}, "sites": [["Ga", "6c", 0, 0, 0.0737], ["Ga", "6c", 0, 0, 0.1784], ["Ga", "6c", 0, 0, 0.3213], ["Al", "6c", 0, 0, 0.4258], ["O", "18f", 0.001, 0.2994, 0.3759], ["O", "18f", 0.0109, 0.6955, 0.1246]], "relaxed_in": "r²SCAN", "starting_structure": "an ordered model of a disordered alloy, made by putting other elements into a structure from the Materials Project or the Crystallography Open Database and relaxing it with the learned potential PET-OMat"}, "values": {"trapping_energy_eV": 0.0}, "ground_state": {"method": "r²SCAN", "program": "our DFT code", "energy_above_hull_meV_per_atom": 21, "magnetic_order": "none"}, "notes_on_the_results": {"notes": ["The supercell has 80 atoms, and its images lie 9.9 Å apart. In that cell, at one mean-value k-point, away from Γ, VASP relaxed four starting distortions with PBEsol, in which none bound the electron, and then the likeliest that hadn't stayed localised with r²SCAN. In r²SCAN, at that k-point, the undistorted cell's lowest empty orbital is 49% on O and 48% on Ga, counting only what lies within spheres about the atoms, which would miss much of it if it is s-like.", "No self-trapped electron was found. Held on a single Ga (one with 6 O neighbours), it costs 1.18 eV more than a free electron at the conduction-band bottom, and is on the verge of spreading out. So the trapping energy is given as 0. A large polaron, wider than the cell, isn't ruled out."]}, "run_times": {"this_property": ["Our DFT code, r²SCAN single point (20 atoms, 50 k-points): 4 s on 4 vCPUs (AMD EPYC).", "Our DFT code, r²SCAN DFPT Γ-point phonons, permittivity and Born charges with their ground state (20 atoms, 50 k-points, further k-points of its own for the field's response): 22 s on 16 vCPUs (AMD EPYC).", "pydefect, finite-size charge corrections, 4 runs: 2 to 3 s each on 4 vCPUs (Intel Xeon), summing to 10 s."]}}